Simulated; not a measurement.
{"fragment": "Al(CH3)2Cl", "formula": "AlC2H6Cl", "face": "W(110)", "about": "Part of a network of reactions for the thermal atomic layer deposition of W on itself. The slab was cut from the crystal at rev-vdW-DF2's lattice (a = 3.172 Å), and is 6.7 Å thick, with its lowest 50% of atoms held. In rev-vdW-DF2's tests of this slab with Cl, CO and an adatom, a finer k-mesh than the energies' moved an energy of adsorption by up to 0.04 eV (2.1%), a wider cell (where the site was the same) by 0.010 eV (0.5%), and more held layers by 0.02 eV (0.8%), where the percentages are of those energies' mean size.", "method": "Plane-wave PAW DFT. rev-vdW-DF2 made the structures and vibrations, from starts that learned potentials proposed, and r²SCAN+rVV10, optB88-vdW and RPBE are single points on those structures. optB88-vdW is close kin to rev-vdW-DF2, so their agreement shows little, and RPBE has no dispersion, so it binds large fragments too weakly. A star marks what is adsorbed. Each fragment is alone in its cell on a clean face, where a film that grows is crowded and rough. Energies are electronic, with no zero-point energy unless they say so. The slab is W64, with its lowest 32 atoms held, in a cell of 1.14 nm² by 25 Å, with a dipole correction. Its k-mesh is 3×3 for structures and 3×3 for energies, which are extrapolated from a Gaussian smearing of 0.2 eV. Each energy had a search for lower electronic states. rev-vdW-DF2's also tested for a magnet, and the other methods have spin only where it found one. Free molecules and solids were relaxed in rev-vdW-DF2 too, in cells and meshes of their own, and each method has one cutoff for them and the slab. Atoms count as bonded within 1.22 times the sum of their covalent radii plus 0.1 Å, and hollows of different stacking aren't told apart. Wavenumbers are with the slab held still, so by the reduced mass the stretch of a bond to one of its atoms is too low, by up to about half where that atom is much the lighter.", "search": "The learned potential PET-MAD relaxed 112 starts, which were made by bringing the free molecule down onto the face, and as that could put its centre on the slab, 48 more that were docked. It then tried 64 changes to the lowest. Another learned potential relaxed 144 more starts. DFT relaxed 5 of the proposed structures.", "known_errors": ["Against 9 binding energies of H, O and small molecules on Ru, Rh and Ir, derived from measurements, the mean absolute error was 0.33 eV (29% of the mean size) in rev-vdW-DF2, 0.49 (43%) in r²SCAN+rVV10, 0.33 (29%) in optB88-vdW and 0.29 (25%) in RPBE. In rev-vdW-DF2, all of them were too strong. RPBE's error is mostly that of NH₃ and two alkanes, which it binds too weakly or not at all. In rev-vdW-DF2, 7 differences between them of over 0.2 eV (0.61 on average) were 25% off, and 100% had the right sign. So rev-vdW-DF2 missed our pass mark (0.2 eV and 25%, with differences under 50% off and 85% right in sign). Trends between faces are barely tested. No measured case had a halogen, a precursor or a large ligand, or was on Mo or a compound.", "In all 26 whole reactions that were checked against tabulated enthalpies (of metal halides, carbonyls and RuO₄), all four methods put the way from the gaseous precursor to the film too far uphill, by a mean 1.6 to 1.9 eV a molecule (47% to 57% of the mean size). Their spread doesn't show this error, and how it's shared among the steps is unknown.", "A random 75 early fragments were searched again, about three times as hard and from another seed. In rev-vdW-DF2 that found a state over 0.1 eV lower (3% of a mean formation energy) in 6 of them, by at most 0.8 eV. The larger ones among them had had about 50 to 65 starts on PET-MAD, where later ones have 112."], "first_starts_that_became_something_else_on_PET-MAD": {"Al(CH3)2* + Cl*": 51}, "adsorption_energy_eV": {"reaction": "Al(CH3)2Cl(g) → Al(CH3)2Cl*", "rev-vdW-DF2": -2.08, "r²SCAN+rVV10": -2.39, "optB88-vdW": -2.03, "RPBE": -0.99, "range": "1.40 eV, 75% of their mean size (0.36 eV without RPBE)", "signs": "agree"}, "formation_energy_eV": {"reaction": "Al(solid) + 2 CH4(g) + HCl(g) → Al(CH3)2Cl* + 1.5 H2(g)", "rev-vdW-DF2": -1.93, "r²SCAN+rVV10": -2.17, "optB88-vdW": -2.1, "RPBE": -0.74, "range": "1.43 eV, 82% of their mean size (0.24 eV without RPBE)", "signs": "agree"}, "desorption": {"about": "Whole, by detailed balance with an ideal gas, assuming that every collision sticks with no barrier, on 15 sites a nm². It may react sooner. The adsorbate's atoms vibrate harmonically on a rigid slab, with imaginary modes and those under 50 cm⁻¹ raised to that, which understates the entropy of what is loosely bound.", "°C": [200, 300, 400], "rev-vdW-DF2_zero_point_change_on_adsorbing_eV": -0.0, "free_energy_of_adsorption_at_10_Pa_eV": {"rev-vdW-DF2": [-0.72, -0.44, -0.17], "r²SCAN+rVV10": [-1.03, -0.76, -0.48], "optB88-vdW": [-0.67, -0.39, -0.12], "RPBE": [0.37, 0.65, 0.92]}, "log10_rate_constant_per_s": {"rev-vdW-DF2": [-3.7, 0.0, 2.6], "r²SCAN+rVV10": [-7.1, -2.8, 0.2], "optB88-vdW": [-3.2, 0.4, 3.0], "RPBE": [7.9, 9.6, 10.7], "range": [15.0, 12.4, 10.5], "range_without_RPBE": [3.9, 3.2, 2.8]}}, "in_rev-vdW-DF2": {"bonded": "Al to 3 W; C to 1 W; Cl to 1 W", "bonds_to_the_slab_Å": {"Al1–W(s)": [2.73, 2.79, 3.0], "C2–W(s)": [2.52], "Cl10–W(s)": [2.54]}, "own_bonds_Å": {"Al1–C2": 2.05, "Al1–C6": 1.97, "Al1–Cl10": 2.34}, "bader_charge_e": -0.08, "bader_charges_e": {"Al1": 2.03, "C2": -0.75, "C6": -0.69, "Cl10": -0.73}, "work_function_eV": {"clean": 5.02, "with_it": 4.74}, "d_band_centre_of_the_bonded_atoms_when_clean_eV": 0.0, "largest_move_of_a_slab_atom_Å": 0.14, "wavenumbers_cm-1": "44 69 80 100 134 136 155 186 204 209 263 292 424 492 612 641 656 674 1159 1172 1298 1372 1393 1402 2732 2929 2933 3000 3007 3023", "poses_and_their_eV_above_it_on_the_structures_mesh": [["Al to 3 W; C to 1 W; Cl to 1 W", 0.0], ["Al to 2 W; C to 1 W; Cl to 2 W", 0.03], ["Al to 3 W; C to 1 W; Cl to 1 W", 0.07]], "structure_Å": "Al1 0.00 0.00 2.35; C2 1.94 0.60 2.63; H3 1.75 1.46 3.28; H4 2.84 0.92 2.04; H5 2.30 -0.26 3.22; C6 -1.13 0.59 3.86; H7 -0.66 0.29 4.82; H8 -2.13 0.13 3.80; H9 -1.25 1.68 3.85; Cl10 0.15 -2.33 2.57; W(s) 1.56 0.67 0.13; W(s) -0.31 -1.96 0.10; W(s) -1.20 0.64 -0.01"}, "doubts": ["Some of these results are doubtful; see the notes after them."], "notes_on_the_results": {"doubts": ["In DFT 2 of its 5 starts didn't stay whole, and the lowest of those became Al(CH3)2* + Cl*, so this minimum may be a high and short-lived one, whose energy is no guide to how strongly the face binds it."]}, "run_times": ["a search for a fragment's poses with the learned potential PET-MAD (74 atoms): 626 s on 16 vCPUs (Intel Xeon).", "relaxations with a learned potential, and not DFT (74 atoms): 27 s on one shared H100.", "rev-vdW-DF2 relaxation of a slab, 6 runs (64 to 74 atoms): 78 to 1,038 s each on 16 vCPUs (AMD EPYC, Intel Xeon).", "rev-vdW-DF2 single point on a slab, with a search for lower electronic states, 4 runs (64 to 74 atoms): 122 to 1,199 s each on 16 vCPUs (AMD EPYC, Intel Xeon).", "r²SCAN+rVV10 single point on a slab, with a search for lower electronic states, 2 runs (64 to 74 atoms): 151 to 918 s each on 16 vCPUs (AMD EPYC, Intel Xeon).", "optB88-vdW single point on a slab, with a search for lower electronic states, 2 runs (64 to 74 atoms): 45 to 116 s each on 16 vCPUs (AMD EPYC, Intel Xeon).", "RPBE single point on a slab, with a search for lower electronic states, 2 runs (64 to 74 atoms): 29 to 40 s each on 16 vCPUs (AMD EPYC).", "rev-vdW-DF2 force constants of an adsorbate by finite differences in the DFT code, 2 runs (74 atoms): 854 to 1,192 s each on 16 vCPUs (AMD EPYC)."]}